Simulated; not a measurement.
{"material": "amorphous SiO₂/largely crystalline HfO₂ with an oxide layer of 75% Ac and 25% Eu", "family": "dipole layers between amorphous silica and largely crystalline hafnia", "design": {"dopant": "Eu", "codopant": "Ac", "share": 75}, "added_cations_1e14_per_cm2": {"Ac": 5.44, "Eu": 1.81}, "method": "Learned potentials made this structure. NEP89 quenched the two films, and PET-MAD relaxed them, and then, with every mass set to 25 u, melted the middle of the stack at 5000 K, held it at 3200 K for 4.5 ps, cooled it to 1400 K in 9 ps and then to 100 K, and relaxed it. r²SCAN in VASP at 420 eV (PAW, Γ point, dipole correction) then relaxed it for up to 12 steps, towards 0.12 eV/Å. Atoms tagged 0 stayed where the potentials put them, and those tagged 2 moved as one body. A threshold shift is the vacuum step of a blank, which is the same stack with a layer of HfO₂, less this stack's. The learned potential is poor for open 4f shells, so it melted Y in place of Eu, and only the DFT relaxation tells the two apart. There Eu is trivalent, with its 4f electrons held in the core, so their levels are left out of the gap. Our DFT code has no PAW file of Eu, Gd or Yb with 4f in the core, so VASP calculated these cells. The undoped ones are our DFT code's.", "check_against_measurements": "This method missed its check: for six elements, differences between mean shifts were 0.32 V off, where 0.25 was allowed and predicting no change gives 0.44. That supports a large change's direction, and not its size. The other quantities are unchecked. No measured shift was compared for Ac. No measured shift was compared for Eu.", "limits": "There is no silicon channel, gate metal or fixed charge, and the layer was put at the interface by hand. The potentials have no explicit long-range electrostatics. PET-MAD's energies favour large dipoles more than r²SCAN's do, so it probably exaggerates differences between layers. The slab's free faces can set its gap. The melt's height is fixed by an assumed volume for each oxide, which the added thickness mostly repeats.", "note": "This is one small glass. Its step scatters from glass to glass by 0.6 to 1.2 V, depending on the layer, so only the mean of many is a prediction. A state's shares are of its weight inside VASP's PAW spheres, and another division would give other shares.", "zero_of_the_shifts": "The blank only adds HfO₂ to HfO₂, which should shift nothing, yet its vacuum step lies 0.26 ± 0.05 V from that of the stack with no layer, for an unknown cause. So the zero of these shifts is unsure by about that much, and those from the blank were mostly more negative than the measured ones.", "threshold_shift_of_all_cells_V": {"mean": -0.591, "standard_error": 0.068, "cells": 127, "mean_from_the_stack_with_no_layer": -0.326}, "r2SCAN": {"vacuum_step_hafnia_less_silica_eV": -0.055, "slab_gap_eV": 4.089, "highest_filled_state_shares": {"O": 0.78, "Si": 0.0, "Hf": 0.01, "Ac": 0.07, "Eu": 0.14}, "lowest_empty_state_shares": {"O": 0.53, "Si": 0.34, "Hf": 0.0, "Ac": 0.09, "Eu": 0.03}, "threshold_shift_V": -0.492, "largest_force_left_eV_per_angstrom": 0.113, "dopants": {"Ac": {"effective_coordination_number": 5.58, "oxygen_bond_angstrom": 2.542, "share_of_its_oxygens_on_Si": 0.55, "share_of_its_oxygens_on_Hf": 0.38}, "Eu": {"effective_coordination_number": 4.84, "oxygen_bond_angstrom": 2.266, "share_of_its_oxygens_on_Si": 0.67, "share_of_its_oxygens_on_Hf": 0.22}}, "Si_O_Si_bridges": 41, "oxygens_on_one_Si": 15, "O_O_bonds": 0}, "structure_from_the_learned_potentials": {"cell_angstrom": [10.5, 10.5, 30.0], "elements": "O O Si Si O O O O O Si O O O Si Si Si O O Si O Si O O Si O Si O Si O O O O O O O Si Si O Si O Si Si Si O O O Si Si O Si O O O O Si O O Si O O O O O O Si O O O O O Si O Hf O O O O Hf Hf Hf O O O O O Hf O Hf O Hf O O O O Hf Hf O O Hf O O O Hf Hf Hf O O O O Hf O O Hf O O Hf Hf O O O O O O O O Hf O Hf O O O O Hf O O O Hf Hf O Hf O O Hf O Ac O O O Eu O Ac Eu Ac O O O Ac Ac Ac O O O O O", "tags": "01011100010100111110101100111011011000000010000101000001101110110101001122121222111121212111222212121112122211222112112212211112111212212221121211111111111111111111", "positions_angstrom": [[4.548, 9.423, 6.528], [9.872, 3.486, 9.638], [1.286, 8.733, 9.137], [0.761, 2.647, 9.903], [5.714, 0.097, 14.989], [4.239, 10.295, 12.676], [8.358, 1.677, 8.698], [8.595, 7.397, 7.992], [8.01, 4.345, 7.803], [4.872, 5.839, 10.4], [7.079, 8.586, 6.038], [0.6, 1.742, 11.237], [4.397, 6.359, 8.915], [4.321, 5.8, 7.418], [8.61, 9.001, 12.07], [6.677, 0.547, 13.755], [8.907, 8.675, 10.397], [9.913, 4.582, 16.217], [0.906, 8.168, 16.951], [0.946, 1.65, 8.68], [9.348, 7.38, 9.477], [2.76, 8.645, 8.45], [6.235, 0.962, 10.054], [4.278, 1.456, 12.592], [8.089, 6.135, 5.812], [7.242, 4.876, 6.459], [9.64, 8.494, 13.29], [3.596, 2.938, 9.974], [7.218, 9.983, 12.56], [6.336, 0.711, 5.556], [6.484, 5.708, 10.552], [4.418, 7.056, 11.334], [6.229, 2.314, 7.596], [8.964, 6.115, 10.425], [0.962, 6.585, 17.407], [0.662, 1.818, 7.07], [0.393, 9.435, 6.462], [3.767, 2.085, 8.53], [6.037, 2.273, 5.998], [2.039, 2.406, 6.494], [8.977, 3.139, 8.267], [6.831, 1.205, 8.596], [0.663, 0.091, 11.634], [0.237, 0.528, 6.163], [6.647, 10.227, 7.975], [4.456, 2.57, 5.857], [3.451, 2.866, 7.113], [9.567, 9.139, 14.808], [1.895, 8.942, 6.021], [10.417, 5.328, 17.524], [9.952, 2.892, 6.984], [6.951, 3.549, 5.486], [3.434, 4.455, 7.395], [9.718, 8.455, 5.869], [8.378, 7.651, 6.404], [1.566, 10.497, 12.94], [2.07, 3.55, 10.03], [3.227, 8.516, 6.876], [10.304, 0.049, 15.098], [2.248, 8.314, 16.08], [0.739, 4.505, 18.659], [3.613, 6.975, 6.548], [7.954, 5.007, 12.699], [4.467, 4.232, 10.382], [6.135, 9.835, 6.478], [10.106, 8.141, 15.98], [0.512, 7.299, 9.314], [7.959, 9.123, 15.009], [0.296, 9.447, 8.076], [5.799, 5.492, 6.852], [7.73, 6.097, 11.521], [1.336, 9.638, 10.482], [1.425, 0.006, 22.984], [5.26, 8.761, 22.505], [8.838, 1.804, 18.815], [0.056, 0.01, 24.457], [4.043, 6.736, 19.774], [9.262, 1.756, 24.084], [1.424, 7.006, 22.983], [9.262, 8.755, 24.087], [8.801, 8.786, 18.945], [7.533, 0.193, 17.196], [3.846, 10.471, 20.631], [6.371, 0.033, 20.797], [5.305, 7.009, 24.463], [7.647, 7.103, 19.132], [8.116, 0.006, 24.512], [5.137, 5.257, 20.476], [2.536, 1.756, 22.7], [10.338, 5.351, 20.446], [1.06, 1.675, 18.842], [9.128, 5.661, 18.507], [0.057, 7.009, 24.457], [8.116, 3.507, 24.511], [4.009, 8.755, 24.088], [6.673, 7.007, 22.989], [9.1, 3.658, 20.439], [0.009, 5.262, 22.5], [2.429, 10.457, 19.103], [7.784, 1.757, 22.7], [9.214, 0.069, 20.634], [6.403, 3.459, 20.859], [7.533, 3.463, 19.072], [1.424, 3.507, 22.983], [4.87, 8.69, 20.231], [8.116, 7.006, 24.514], [5.305, 0.008, 24.461], [7.785, 5.258, 22.7], [3.613, 1.634, 18.736], [4.971, 1.717, 20.412], [7.787, 8.756, 22.701], [5.305, 3.508, 24.463], [4.008, 5.256, 24.089], [0.889, 9.069, 18.336], [1.174, 3.495, 20.876], [4.009, 1.755, 24.09], [7.7, 0.046, 19.226], [6.442, 5.261, 18.93], [0.01, 8.761, 22.5], [5.258, 5.261, 22.506], [4.948, 8.229, 15.853], [0.056, 3.508, 24.455], [2.864, 3.507, 24.511], [3.635, 8.965, 18.609], [5.281, 4.907, 15.767], [10.22, 1.849, 20.384], [6.252, 1.858, 18.877], [6.674, 0.006, 22.989], [10.204, 2.789, 14.002], [2.86, 0.864, 15.922], [3.9, 3.612, 20.377], [2.864, 0.006, 24.512], [6.668, 9.024, 16.485], [0.009, 1.761, 22.498], [2.538, 8.757, 22.697], [1.221, 10.33, 20.758], [9.261, 5.256, 24.085], [6.673, 3.507, 22.989], [5.258, 1.762, 22.505], [2.362, 3.276, 19.088], [6.359, 7.086, 20.823], [2.863, 7.006, 24.51], [10.313, 8.708, 20.365], [2.537, 5.257, 22.698], [5.341, 9.266, 10.852], [3.759, 1.783, 11.085], [7.398, 3.451, 16.976], [5.89, 1.71, 12.833], [1.464, 1.589, 14.345], [3.471, 2.281, 13.695], [4.786, 2.631, 16.41], [3.585, 9.644, 14.888], [9.164, 1.912, 16.289], [7.847, 1.511, 14.298], [9.548, 10.48, 11.863], [7.326, 7.174, 17.027], [7.484, 5.419, 15.437], [8.719, 2.64, 12.33], [3.831, 6.568, 17.215], [3.249, 4.13, 17.532], [1.071, 7.021, 20.784], [9.057, 6.96, 20.649], [6.287, 8.815, 18.753], [7.508, 7.62, 12.107]]}, "structure_after_r2SCAN": {"cell_angstrom": [10.5, 10.5, 30.0], "elements": "O O Si Si O O O O O Si O O O Si Si Si O O Si O Si O O Si O Si O Si O O O O O O O Si Si O Si O Si Si Si O O O Si Si O Si O O O O Si O O Si O O O O O O Si O O O O O Si O Hf O O O O Hf Hf Hf O O O O O Hf O Hf O Hf O O O O Hf Hf O O Hf O O O Hf Hf Hf O O O O Hf O O Hf O O Hf Hf O O O O O O O O Hf O Hf O O O O Hf O O O Hf Hf O Hf O O Hf O Ac O O O Eu O Ac Eu Ac O O O Ac Ac Ac O O O O O", "tags": "01011100010100111110101100111011011000000010000101000001101110110101001122121222111121212111222212121112122211222112112212211112111212212221121211111111111111111111", "positions_angstrom": [[4.548, 9.423, 6.528], [9.862, 3.466, 9.638], [1.286, 8.733, 9.137], [0.742, 2.62, 9.928], [5.538, -0.189, 14.8], [4.182, 10.103, 12.416], [8.358, 1.677, 8.698], [8.595, 7.397, 7.992], [8.01, 4.345, 7.803], [4.874, 5.756, 10.378], [7.079, 8.586, 6.038], [0.592, 1.674, 11.228], [4.397, 6.359, 8.915], [4.321, 5.8, 7.418], [8.567, 8.909, 11.971], [6.57, 0.328, 13.668], [8.847, 8.646, 10.306], [9.723, 4.232, 16.019], [0.706, 7.801, 16.697], [0.946, 1.65, 8.68], [9.356, 7.344, 9.46], [2.76, 8.645, 8.45], [6.238, 0.993, 10.051], [4.212, 1.245, 12.513], [8.089, 6.135, 5.812], [7.242, 4.876, 6.459], [9.593, 8.322, 13.132], [3.562, 2.902, 9.981], [7.19, 9.878, 12.418], [6.336, 0.711, 5.556], [6.497, 5.679, 10.362], [4.426, 6.893, 11.391], [6.229, 2.314, 7.596], [8.986, 6.063, 10.375], [0.843, 6.218, 17.135], [0.662, 1.818, 7.07], [0.393, 9.435, 6.462], [3.767, 2.085, 8.53], [6.037, 2.273, 5.998], [2.039, 2.406, 6.494], [8.977, 3.139, 8.267], [6.831, 1.205, 8.596], [0.635, 0.034, 11.634], [0.237, 0.528, 6.163], [6.647, 10.227, 7.975], [4.456, 2.57, 5.857], [3.451, 2.866, 7.113], [9.395, 8.842, 14.687], [1.895, 8.942, 6.021], [10.221, 5.036, 17.278], [9.952, 2.892, 6.984], [6.951, 3.549, 5.486], [3.434, 4.455, 7.395], [9.718, 8.455, 5.869], [8.378, 7.651, 6.404], [1.516, 10.364, 12.948], [2.045, 3.542, 10.02], [3.227, 8.516, 6.876], [10.157, -0.287, 15.049], [2.01, 7.975, 15.786], [0.455, 4.188, 18.457], [3.613, 6.975, 6.548], [7.844, 4.862, 12.544], [4.475, 4.17, 10.346], [6.135, 9.835, 6.478], [9.869, 7.728, 15.776], [0.512, 7.299, 9.314], [7.776, 8.814, 14.803], [0.296, 9.447, 8.076], [5.799, 5.492, 6.852], [7.704, 5.995, 11.412], [1.331, 9.618, 10.473], [1.075, -0.352, 22.691], [4.91, 8.402, 22.212], [8.487, 1.424, 18.675], [-0.294, -0.348, 24.164], [3.766, 6.37, 19.452], [8.912, 1.398, 23.792], [1.074, 6.648, 22.69], [8.912, 8.396, 23.794], [8.506, 8.448, 18.695], [7.263, -0.147, 16.996], [3.515, 10.092, 20.343], [6.031, -0.305, 20.546], [4.955, 6.651, 24.17], [7.352, 6.771, 18.865], [7.767, -0.352, 24.22], [4.851, 4.922, 20.19], [2.187, 1.398, 22.408], [10.004, 5.037, 20.168], [0.71, 1.343, 18.498], [8.952, 5.508, 18.211], [-0.293, 6.651, 24.165], [7.766, 3.149, 24.218], [3.659, 8.397, 23.795], [6.323, 6.648, 22.696], [8.805, 3.351, 20.144], [-0.34, 4.904, 22.207], [2.141, 10.109, 18.771], [7.435, 1.398, 22.408], [8.9, -0.309, 20.399], [6.065, 3.097, 20.611], [7.21, 3.072, 18.869], [1.074, 3.148, 22.691], [4.54, 8.324, 19.927], [7.766, 6.647, 24.221], [4.955, -0.35, 24.169], [7.436, 4.899, 22.407], [3.288, 1.294, 18.533], [4.623, 1.35, 20.147], [7.437, 8.398, 22.408], [4.955, 3.15, 24.17], [3.659, 4.898, 23.796], [0.605, 8.714, 18.069], [0.865, 3.082, 20.604], [3.66, 1.397, 23.797], [7.38, -0.33, 19.006], [6.221, 4.91, 18.703], [-0.34, 8.402, 22.208], [4.909, 4.903, 22.213], [4.732, 7.923, 15.565], [-0.294, 3.15, 24.163], [2.514, 3.149, 24.218], [3.344, 8.622, 18.32], [5.074, 4.553, 15.598], [9.941, 1.472, 20.11], [5.905, 1.497, 18.628], [6.324, -0.353, 22.697], [10.012, 2.521, 13.87], [2.658, 0.445, 15.958], [3.605, 3.306, 20.046], [2.515, -0.352, 24.219], [6.422, 8.702, 16.238], [-0.34, 1.403, 22.206], [2.188, 8.398, 22.404], [0.891, 10.024, 20.449], [8.911, 4.898, 23.793], [6.323, 3.149, 22.696], [4.908, 1.404, 22.212], [2.052, 2.927, 18.794], [6.034, 6.739, 20.56], [2.514, 6.648, 24.218], [10.001, 8.378, 20.086], [2.187, 4.898, 22.406], [5.439, 9.049, 10.731], [3.655, 1.763, 11.088], [7.194, 3.091, 16.832], [5.809, 1.532, 12.766], [1.336, 1.467, 14.417], [3.432, 1.922, 13.738], [4.622, 2.22, 16.247], [3.332, 9.351, 14.611], [9.025, 1.582, 16.233], [7.719, 1.27, 14.246], [9.523, 10.389, 11.806], [7.03, 6.862, 16.793], [7.321, 5.047, 15.273], [8.528, 2.39, 12.195], [3.634, 6.144, 16.837], [2.85, 3.7, 17.177], [0.749, 6.679, 20.519], [8.728, 6.619, 20.403], [5.999, 8.474, 18.506], [7.444, 7.529, 11.957]]}, "run_times": ["melt and quench of 2 cells with the learned potential PET-MAD, 64 runs (164 atoms): 3,180 to 7,196 s each on 4 vCPUs (AMD EPYC).", "r²SCAN relaxation in VASP, 128 runs (164 atoms): 1,221 to 12,076 s each on 16 vCPUs (AMD EPYC, Intel Xeon).", "HSE06 single point in VASP, 4 runs (164 atoms): 1,514 to 2,201 s each on 16 vCPUs (AMD EPYC)."]}